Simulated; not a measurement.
{"formula": "Na3Bi2ScTe6", "space_group": "C2/m", "property": "refractive index and optical absorption", "method": {"name": "r²SCAN+rVV10 by independent particles, moved to HSE06's gap, without excitons, local fields, phonons or spin–orbit coupling", "program": "dft", "known_error": "In our tests on 54 crystals with direct gaps over 1.2 eV, it missed the refractive index measured below the gap by 3% on average, while Abbe numbers were about a quarter too high, and absorption near the edge was often only half the measured."}, "notes": ["If p, d or f levels of Bi and Te form a band edge, spin–orbit coupling mixes them, which can shrink the spread between polarisations.", "The onsets share the error of HSE06's gap. In our tests on 56 compounds of Tl, Pb or Bi, HSE06 without spin–orbit coupling missed the measured gap by 0.5 eV on average, and was usually too wide.", "Coordinates of k are in the reciprocal axes of the conventional cell.", "The remaining notes are on the crystal's structure and ground state.", "Without spin–orbit coupling, the gap in r²SCAN+rVV10 of a compound of Pb, Bi or Po can be far wider than the real one, as it is in PbTe and Bi₂Te₃.", "With spin–orbit coupling a gap in r²SCAN+rVV10 is usually too narrow, so it needn't be nearer the real one than the gap without."], "caution": "Some of these results are doubtful; see the notes after them.", "structure": {"cell": {"a": 7.608, "b": 13.184, "c": 7.854, "beta": 108.87}, "sites": [["Na", "2a", 0, 0, 0], ["Na", "4g", 0, 0.3228, 0], ["Bi", "4h", 0, 0.1649, 0.5], ["Sc", "2d", 0, 0.5, 0.5], ["Te", "4i", 0.2619, 0, 0.7353], ["Te", "8j", 0.2355, 0.3414, 0.732]], "relaxed_in": "r²SCAN+rVV10", "starting_structure": "a calculated one from the Alexandria database"}, "values": {"refractive_index_at_long_wavelengths": 3.26, "electronic_permittivity": 10.7, "refractive_index_at_589_nm": 4.25, "refractive_index_at_589_nm_by_polarisation": {"perpendicular to the ab plane": 3.41, "along a": 4.58, "along b": 4.63}, "birefringence_at_long_wavelengths": 0.439, "birefringence_at_589_nm": 1.218, "abbe_number": null, "onset_of_direct_absorption_at_1_per_μm_eV": 2.27, "onset_above_band_gap_eV": 0.24, "onset_of_direct_absorption_at_10_per_μm_eV": 2.33, "direct_absorption_at_589_nm_per_μm": 0, "efficiency_of_an_ideal_solar_cell_0.5_μm_thick_by_direct_absorption_percent": 14.8}, "ground_state": {"method": "r²SCAN+rVV10", "program": "dft", "energy_above_hull_meV_per_atom": 6, "magnetic_order": "none"}, "notes_on_the_results": {"notes": ["Every transition is moved up by 0.43 eV, which makes the least direct gap 2.27 eV, as in HSE06. The band gap in HSE06 is 2.03 eV, and without phonons nothing is absorbed between the two.", "The transition across r²SCAN+rVV10's least direct gap, at the zone-boundary point k = (0, 1, 0), is allowed: its Kane energy 2|p|²/m is 4.20 eV, as a mean over polarisations.", "Some polarisation reaches 1 per μm at 2.27 eV, and at 2.58 eV all of them do, a spread of 0.31 eV. The first polarisation lies at 3° from a and the last perpendicular to the ab plane, 88° apart.", "Up to 9 eV, the mean ε₂, smoothed by 0.1 eV, has peaks of 16 at 2.6 eV, 21 at 3.5 eV and 5.1 at 7.1 eV.", "The mean index rises by 0.6779 from 656 to 486 nm, for an Abbe number of 4.8, which doesn't count, since the crystal absorbs at or near those wavelengths.", "Sunlight (AM1.5G) offers 14.0 mA/cm² above the band gap of 2.03 eV, of which a film 500 nm thick on a mirror, with no reflection at its front, absorbs 9.4 by direct transitions. With only the radiative loss of a perfect absorber with that gap, a film's efficiency would be 14.8%.", "Spin–orbit coupling, which is left out, narrows the least direct gap by 0.74 eV, and may move the onsets by as much. The absorption at 589 nm could then be much stronger. A solar cell's efficiency could be far from this one."]}, "run_times": {"this_property": ["HSE06 single point with band energies (12 atoms, 3×3×3 k-mesh, bands at 10 k-points): 34 s on 16 vCPUs (Intel Xeon).", "r²SCAN+rVV10 single point with independent-particle optics (12 atoms, 60 k-points, 153 bands, k·p interpolation between the k-points): 96 s on 4 vCPUs (AMD EPYC).", "r²SCAN+rVV10 single point with independent-particle optics (12 atoms, 60 k-points, 1 k-point for the optics, 29 empty bands): 38 s on 4 vCPUs (AMD EPYC).", "Together these used 18 vCPU-minutes."]}}